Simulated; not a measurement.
{"formula": "Pb2(CO3)(S2O3)", "space_group": "Pnma", "property": "Bader charges", "method": {"name": "r²SCAN, with Bader's analysis of the density", "program": "our DFT code", "known_error": "In our tests on over 100 crystals, our DFT code's and VASP's mean charges of an element differed by 0.01 e in the median, and by about 0.3 e at most, in perchlorates, where our DFT code's match a calculation with all the electrons."}, "notes": ["Sites are numbered by element in the order of the structure's list, and are given only where an element's atoms differ by 0.05 e or more.", "A Bader charge is not an oxidation state: in a salt it's usually smaller, and in an alloy it also counts how the atoms share the space.", "Our own script averages the atoms' charges, and gives any maximum of the density on a bond between two like atoms of a non-metal or metalloid to those atoms.", "The values leave out spin–orbit coupling.", "The remaining notes are on the crystal's structure and ground state.", "The gap in r²SCAN is typically 20 to 30% too narrow, by our tests.", "With spin–orbit coupling a gap in r²SCAN is usually too narrow, so it needn't be nearer the real one than the gap without."], "caution": "The crystal's structure or ground state is in some doubt; see the notes after the results.", "structure": {"cell": {"a": 16.372, "b": 8.775, "c": 4.606}, "sites": [["Pb", "8d", 0.1361, 0.0133, 0.0874], ["C", "4c", 0.2121, 0.25, 0.6208], ["S", "4c", 0.0032, 0.25, 0.5751], ["S", "4c", 0.3862, 0.25, 0.0735], ["O", "4c", 0.0612, 0.25, 0.3283], ["O", "4c", 0.1861, 0.25, 0.8863], ["O", "8d", 0.014, 0.1105, 0.7494], ["O", "8d", 0.2248, 0.1213, 0.4962]], "relaxed_in": "r²SCAN", "starting_structure": "a measured one from the Crystallography Open Database"}, "values": {"mean_charges_e": {"Pb": 1.51, "C": 2.35, "S": 1.34, "O": -1.34}, "charges_of_unlike_sites_e": {"S1": 3.17, "S2": -0.49, "O1": -1.39, "O2": -1.26, "O3": -1.4, "O4": -1.3}, "mean_basin_volumes_Å3": {"Pb": 21.6, "C": 3.0, "S": 16.7, "O": 14.3}}, "ground_state": {"method": "r²SCAN", "program": "our DFT code", "energy_above_hull_meV_per_atom": 33, "magnetic_order": "none"}, "notes_on_the_results": {"notes": ["The remaining notes are on the crystal's structure and ground state.", "The ground state's band edges weren't searched for again with spin–orbit coupling, so its gap with that may be too wide."]}, "run_times": {"this_property": ["Our DFT code, r²SCAN single point with Bader charges (44 atoms, 64 k-points): 37 s on 16 vCPUs (AMD EPYC)."]}}